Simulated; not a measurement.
{"material": "amorphous Si₇₈H₁₆N₆ at 2.285 g/cm³", "nominal_atomic_percent": {"H": 16.0, "N": 6.0, "Si": 78.0}, "how_its_cells_were_made": "Learned potentials (NEPs) cooled 6 melts of about 114 atoms (starting temperature 2100 to 2400 K) at 4.5 to 75 K/ps, at the stated density. Of several coolings of each, the amorphous one of lowest energy was annealed by the learned potential PET-MAD. The amorphous ones were 5 from NEP89 and 1 from the NEP fitted to PBEsol. VASP, in r²SCAN+rVV10 without spin, then relaxed each glass's atoms at 0 K. Springs hindered gas molecules from forming while it was hot. The density is an input. So fast a quench leaves far more dangling bonds than a real film has, and the composition may really crystallise or unmix.", "cell": "Number 6 of 6. One cell's values scatter about the glass's.", "atoms_in_the_cell": {"H": 19, "N": 7, "Si": 91}, "structure": {"method": "A learned potential's quench, last relaxed in r²SCAN+rVV10 by our DFT code.", "cubic_cell_side_angstrom": 12.477, "positions_angstrom": {"H": [[3.11, 8.95, 10.69], [1.44, 12.48, 0.35], [2.88, 11.41, 0.71], [2.07, 4.55, 1.06], [3.48, 2.95, 1.0], [8.9, 0.07, 2.05], [3.89, 2.29, 4.62], [1.22, 10.01, 11.86], [2.34, 11.46, 3.12], [0.59, 3.51, 4.71], [5.27, 4.29, 2.04], [1.81, 5.32, 3.19], [5.1, 2.28, 2.37], [7.19, 0.78, 9.91], [4.52, 0.91, 0.22], [6.32, 12.09, 11.83], [1.67, 11.88, 10.92], [8.04, 0.61, 12.43], [3.5, 0.83, 2.06]], "N": [[11.24, 1.0, 7.83], [0.27, 3.24, 2.25], [8.15, 4.36, 9.33], [1.08, 0.4, 1.21], [1.7, 1.36, 3.79], [0.01, 6.05, 1.54], [3.88, 8.74, 10.05]], "Si": [[5.52, 8.12, 6.23], [9.81, 11.89, 4.9], [3.16, 10.61, 6.41], [10.78, 9.37, 7.75], [10.61, 5.72, 11.32], [5.83, 0.05, 6.88], [11.26, 2.33, 2.53], [8.26, 12.42, 9.27], [1.7, 7.37, 7.64], [8.83, 8.3, 5.25], [3.91, 8.78, 2.41], [8.38, 5.67, 10.52], [2.97, 5.37, 8.28], [8.93, 9.27, 11.54], [8.95, 1.47, 5.6], [8.8, 6.31, 6.54], [12.47, 9.8, 3.41], [6.42, 5.86, 6.57], [5.59, 3.71, 5.74], [12.39, 12.33, 8.49], [11.72, 6.24, 4.68], [11.74, 6.29, 9.46], [4.56, 5.41, 2.73], [6.75, 8.48, 4.21], [10.51, 2.77, 11.19], [7.4, 11.01, 7.66], [4.51, 11.93, 4.98], [6.5, 3.72, 9.42], [0.1, 9.1, 6.38], [5.67, 10.76, 11.86], [10.83, 2.68, 4.97], [1.95, 4.4, 10.24], [1.96, 8.47, 3.68], [4.11, 11.7, 8.28], [9.59, 3.44, 9.03], [6.34, 1.47, 2.55], [3.81, 6.92, 1.07], [1.17, 7.51, 9.95], [2.29, 4.34, 6.35], [8.92, 5.26, 1.49], [7.25, 2.64, 4.4], [4.12, 10.73, 1.15], [10.92, 6.59, 0.97], [5.59, 2.31, 7.68], [0.81, 6.44, 3.07], [11.38, 10.55, 9.6], [12.14, 11.62, 4.82], [0.87, 0.59, 10.48], [9.18, 11.24, 2.75], [8.15, 4.7, 3.6], [2.59, 2.21, 10.59], [0.59, 4.45, 1.05], [5.84, 7.24, 12.43], [9.93, 4.86, 5.04], [5.48, 11.76, 2.8], [4.95, 10.06, 9.74], [12.12, 2.3, 7.03], [5.24, 5.63, 8.72], [2.19, 0.33, 2.49], [11.08, 8.42, 4.61], [11.19, 0.58, 11.59], [1.97, 2.07, 6.94], [10.0, 7.3, 8.28], [11.14, 10.56, 1.68], [1.42, 3.07, 3.55], [0.95, 11.31, 6.64], [2.73, 6.26, 11.41], [9.15, 10.28, 6.42], [11.83, 0.3, 1.33], [9.64, 11.43, 10.84], [12.36, 4.11, 11.35], [0.37, 5.68, 6.58], [6.22, 3.25, 11.75], [9.51, 1.38, 7.91], [3.09, 8.32, 5.96], [8.24, 7.9, 9.68], [0.17, 9.27, 11.1], [3.53, 4.09, 4.38], [4.64, 7.2, 10.41], [11.59, 4.37, 8.09], [3.52, 1.5, 8.59], [7.65, 1.89, 0.61], [9.63, 3.1, 0.94], [7.11, 5.33, 12.44], [7.05, 9.2, 0.41], [6.39, 6.21, 3.96], [7.14, 10.1, 2.61], [4.14, 2.29, 12.32], [10.93, 8.78, 0.16], [6.5, 8.98, 8.35], [2.9, 1.16, 5.05]]}}, "density": {"method": "It's an input.", "g_per_cm3": 2.29}, "pressure": {"method": "The static pressure at that density, in r²SCAN+rVV10 by our DFT code.", "known_error": "It was within 1.5 GPa of VASP's in 19 films. It depends on the quench, and isn't a prediction of a deposited film's stress.", "gpa": 1.7}, "thermal_conductivity": {"method": "Calculated by the harmonic theory of Allen and Feldman, in r²SCAN+rVV10 without spin, by our plane-wave PAW DFT code. That relaxed the cell's atoms again at its volume, to 0.003 eV/Å, and found its force constants by perturbation theory, at 500 eV and the k-point (¼, ¼, ¼). They were interpolated to 4×4×4 wavevectors. The long-ranged forces of the Born charges are left out in this cell, where the filled and empty levels at that k-point, which may be a defect's, lie within 0.5 eV, and the levels there are smeared by 0.05 eV. A mode's diffusivity sums its couplings to the others by the heat flux, and we gave that sum's delta function a Gaussian's standard deviation of 1.1 meV, which is four spacings of the lower half of the modes. The modes have Bose–Einstein statistics, and the structure is frozen at every temperature. Anharmonicity, the long free paths of sound waves, any electrons' heat and a film's interfaces are left out.", "known_error": "It failed its check, and can read far too low. For 17 films of silicon nitride, silicon and carbon at room temperature, it gave a median 0.7 of the measured value, and 0.4 to 1.0 for eight in ten. It told them apart no better than one constant does. Hydrogenated silicon came out at a third of the measured value, and a bulk diamond-like carbon at under a tenth. Three carbon films read 0.8 to 1.5 at room temperature, and 0.4 to 0.9 at 100 K.", "cautions": ["Some of these results are doubtful; see the notes after them."], "at_300_k_w_per_m_k": 0.677, "along_x_y_and_z_at_300_k_w_per_m_k": [0.677, 0.656, 0.7], "by_temperature_w_per_m_k": {"100 K": 0.406, "150 K": 0.533, "200 K": 0.606, "250 K": 0.65, "300 K": 0.677, "400 K": 0.708, "500 K": 0.724, "600 K": 0.733}, "notes_on_the_results": {"cautions": ["In this cell, halving or doubling the Gaussian changes the value at 100 K by 13%."]}}, "run_times": ["r²SCAN+rVV10 relaxation, perturbation theory and Allen–Feldman sums in our DFT code (117 atoms): 1,989 s on 16 vCPUs (AMD EPYC)."]}